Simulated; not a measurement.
{"formula": "Ti(CO3)2", "space_group": "P2_1/c", "property": "orbital make-up of the electronic states", "method": {"name": "r²SCAN, with Löwdin's projections of the states", "program": "our DFT code", "known_error": "In our tests on 61 crystals, our DFT code and VASP agreed within 0.05 eV on a centre and 1 point on a share nine times in ten, but another choice of orbitals often changes a share by 10 to 60% of itself, and typically moves a centre by 0.1 eV, or by 0.3 for an early metal's d and 0.7 for a metal's p."}, "notes": ["Our DFT code projects the states on free atoms' orbitals, made orthogonal by Löwdin's method, and our own script averages over energy, so counts and shares are approximate.", "A shell's centre is the mean energy of the middle 80% of its filled states, over all its element's atoms, and its marks are the means around their 10% and 90% points. Its count includes its share of the bonds, so a formally empty shell has one too.", "What a shell has below the lowest energy that is counted, as in the 2s bands of N, O and F, is left out, so its count can be short.", "Energies are from the valence-band top, and states are counted down to −12 eV. A shell may have gaps between its marks, so its centre is a mean and needn't be a level. Weight in a distant band can pull a mark far out, and the centre too.", "The shares of the highest filled and the lowest empty state are means over any states that are degenerate with them. Those within 0.3 eV can differ, since a flatter band nearby can outweigh that state.", "The rest of the states lies in shells that aren't named, such as most elements' outer s, or in no orbital, as between the atoms. Most metals' empty p shells aren't projected on, so their neighbours' counts and shares take in part of that weight.", "The remaining notes are on the crystal's structure and ground state.", "The gap in r²SCAN is typically 20 to 30% too narrow, by our tests."], "structure": {"cell": {"a": 4.716, "b": 8.043, "c": 6.383, "beta": 120.23}, "sites": [["Ti", "2a", 0, 0, 0], ["C", "4e", 0.3687, 0.1926, 0.7989], ["O", "4e", 0.2077, 0.0734, 0.8235], ["O", "4e", 0.2385, 0.1622, 0.2451], ["O", "4e", 0.3503, 0.6704, 0.6759]], "relaxed_in": "r²SCAN", "starting_structure": "a calculated one from the Open Quantum Materials Database"}, "values": {"filled_shells": {"Ti 3d": {"electrons_per_atom": 2.0, "centre_eV": -4.15, "lower_mark_eV": -8.4, "upper_mark_eV": -1.1}, "C 2p": {"electrons_per_atom": 1.3, "centre_eV": -6.13, "lower_mark_eV": -7.3, "upper_mark_eV": -4.8}, "O 2p": {"electrons_per_atom": 4.7, "centre_eV": -3.34, "lower_mark_eV": -7.7, "upper_mark_eV": -0.7}}, "shares_within_0.3_eV_of_the_valence_band_top_percent": {"O 2p": 96, "Ti 3d": 3, "the rest": 1}, "shares_within_0.3_eV_of_the_conduction_band_bottom_percent": {"Ti 3d": 80, "C 2p": 12, "O 2p": 7, "the rest": 1}, "shares_of_the_highest_filled_state_percent": {"O 2p": 99, "the rest": 1}, "shares_of_the_lowest_empty_state_percent": {"Ti 3d": 82, "C 2p": 14, "O 2p": 3, "the rest": 1}}, "ground_state": {"method": "r²SCAN", "program": "our DFT code", "energy_above_hull_meV_per_atom": 47, "magnetic_order": "none"}, "run_times": {"this_property": ["Our DFT code, r²SCAN single point with density of states (18 atoms, 90 k-points, 840-point k-mesh for the density of states): 21 s on 16 vCPUs (AMD EPYC)."]}}